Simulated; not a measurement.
{"formula": "LiTlSe2", "space_group": "I-42d", "property": "spin–orbit splittings at the band edges", "method": {"name": "r²SCAN with spin–orbit coupling", "program": "dft", "known_error": "In our tests on 11 semiconductors with no atom heavier than tellurium, r²SCAN's split-off energies were typically 5% under the measured ones (in Carrier and Wei, arXiv:cond-mat/0403409), while its gaps are usually too narrow, and its spin splittings have had only one test against measurement (Sakano et al., arXiv:1205.3005)."}, "notes": ["The bands, and so the gap, were made self-consistent with spin–orbit coupling, with no atom moved.", "The remaining notes are on the crystal's structure and ground state.", "Without spin–orbit coupling, a narrow gap in r²SCAN+rVV10 of a compound of Sb, Te, Hg or Tl can be too wide as well as too narrow.", "With spin–orbit coupling a gap in r²SCAN+rVV10 is usually too narrow, so it needn't be nearer the real one than the gap without."], "structure": {"cell": {"a": 5.971, "c": 12.015}, "sites": [["Li", "4a", 0, 0, 0], ["Tl", "4b", 0, 0, 0.5], ["Se", "8d", 0.2297, 0.25, 0.125]], "relaxed_in": "r²SCAN+rVV10", "starting_structure": "a calculated one, made by putting other elements into a structure from the Materials Project or the Crystallography Open Database and relaxing it with the learned potential PET-OMat"}, "values": {"r²SCAN_gap_without_the_coupling_eV": 1.21, "r²SCAN_gap_with_the_coupling_eV": 1.11, "valence_top_at": "Γ", "conduction_bottom_at": "Γ", "valence_split_off_energy_eV": 0.38, "valence_spin_splitting_meV": 0, "valence_spin_splitting_coefficient_α_eV_Å": 0.06, "conduction_spin_splitting_meV": 0, "conduction_spin_splitting_coefficient_α_eV_Å": 0.1}, "ground_state": {"method": "r²SCAN+rVV10", "program": "dft", "energy_above_hull_meV_per_atom": 0, "magnetic_order": "none"}, "notes_on_the_results": {"notes": ["Without the coupling, the valence edge at Γ has three levels within 25 meV. With it, the second pair of levels there lies 14 meV lower than the first, and the third 384 meV lower. That fits one threefold level which the crystal field has split, with a split-off energy of 376 meV, though the levels' orbitals weren't examined.", "Without the coupling, the conduction edge isn't a threefold level that lies clear of the other bands, so it gets no split-off energy.", "Spins at the valence edge: the band's two branches lie within 1 meV of each other. Near Γ they part by 2αk, with a linear coefficient α of 0.06 eV Å across [0 0 1] and next to nothing along it. The spins turn the opposite way to k as k goes round the point, in Dresselhaus's pattern. Their component along any one axis makes up at most 50% of their squared length, with each direction of k weighted by its splitting squared. Rashba's pattern makes up 0% of the spins' squared length, with the same weights.", "Spins at the conduction edge: the band's two branches lie within 1 meV of each other. Near Γ they part by 2αk, with a linear coefficient α of 0.10 eV Å across [0 0 1] and next to nothing along it. The spins turn the opposite way to k as k goes round the point, in Dresselhaus's pattern. Their component along any one axis makes up at most 50% of their squared length, with each direction of k weighted by its splitting squared. Rashba's pattern makes up 0% of the spins' squared length, with the same weights."]}, "run_times": {"this_property": ["r²SCAN single point, 2 runs (8 atoms): 7 s (75 k-points) and 11 s (200 k-points) on 4 vCPUs (AMD EPYC).", "r²SCAN single point with band energies, 2 runs (8 atoms, 75 k-points): 7 s (bands at 3 k-points) and 13 s (bands at 49 k-points) on 4 vCPUs (AMD EPYC).", "r²SCAN+SOC single point with band energies (8 atoms, 75 k-points, with a search for the band edges over many further k-points): 16 s on 16 vCPUs (AMD EPYC).", "Together these used 6.8 vCPU-minutes."]}}